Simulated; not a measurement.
{"formula": "MnCoB2", "space_group": "Pmc2_1", "property": "relaxed structure and formation energy", "method": {"name": "r²SCAN", "program": "dft", "known_error": "On magnetic metals in our tests, it missed measured formation enthalpies by 0.08 eV per atom and volumes by 2% on average. Its competing phases and elements may have used any of our builds. Put on one zero, their energies agreed within 0.13 meV per atom in nine of ten, but about one magnetic run in fifty ended in another state."}, "notes": ["A learned potential took the relaxation's first steps, and DFT finished it. No distortion of lower symmetry was looked for, except any that an order of spins or orbitals brings, so the crystal may be unstable against one.", "The hull is built from a list of measured and predicted phases of these elements, in the same method. Most of those were relaxed by a learned potential and then loosely by DFT, which in a few left the potential's cell as it was.", "In our tests the cohesive energies of 22 transition metals missed by 0.4 eV per atom on average, and a compound carries its elements' errors in proportion.", "The states at the Fermi level are averaged over about 0.1 eV.", "A label such as B1 counts that element's sites, in the structure's order.", "The relaxed crystal is itself among the listed phases, one from the Materials Project.", "r²SCAN puts the magnetic metals Cr, Fe and Co too low in energy beside many of their compounds, so one that has been made can seem unstable, most of all where that element is among its competing phases. In our tests, the formation energies of CoSb, Co₂P, Zr₂Co, HfCo₂, FeGe, FeSi and Cr₃Si lay about 0.1 to 0.2 eV per atom above measured ones, but those of Pt's alloys with Cr or Fe (CrPt₃, FePt, FePt₃ and Fe₃Pt) lay about as far below.", "r²SCAN can give a metal moments that are too large, or that the real one lacks, and can choose the wrong order."], "structure": {"cell": {"a": 2.977, "b": 3.974, "c": 5.427}, "sites": [["Mn", "2a", 0, 0.1251, 0], ["Co", "2b", 0.5, 0.3656, 0.3579], ["B", "2a", 0, 0.3782, 0.646], ["B", "2b", 0.5, 0.1424, 0.7121]], "relaxed_in": "r²SCAN", "before_relaxation": {"source": "a calculated one from the Materials Project", "space_group": "Pmc2_1", "cell": {"a": 2.968, "b": 4.001, "c": 5.344}, "sites": [["Mn", "2a", 0, 0.1225, 0], ["Co", "2b", 0.5, 0.3684, 0.3597], ["B", "2a", 0, 0.3781, 0.6434], ["B", "2b", 0.5, 0.1417, 0.7158]]}}, "values": {"formation_energy_eV_per_atom": -0.314, "energy_above_hull_meV_per_atom": 63, "cohesive_energy_eV_per_atom": 5.4, "band_gap_eV": 0.0, "states_at_fermi_level_per_eV_per_atom": 0.39, "unenhanced_sommerfeld_coefficient_mJ_per_K2_per_mol_of_atoms": 0.93, "density_g_per_cm3": 7.01, "volume_Å3_per_atom": 8.02, "magnetic_order": "ferromagnetic", "kind_of_order_is_decided_in_this_method": true, "net_moment_μB_per_formula_unit": 2.31, "dimensions_of_bonding": 3, "is_polar": true, "nearest_neighbours_Å": {"B–B": 1.8, "Co–B": 2.11, "Mn–B": 2.13}, "neighbours": {"Mn": "7 B at 2.13 to 2.17 Å, 6 Co (2 at 2.57 and 4 at 2.63 Å) and 4 Mn (2 at 2.89 and 2 at 2.98 Å)", "Co": "7 B at 2.11 to 2.17 Å and 6 Mn (2 at 2.57 and 4 at 2.63 Å)", "B1": "2 B at 1.80 Å (112° apart), 3 Mn (1 at 2.13, 1 at 2.15 and 1 at 2.17 Å) and 4 Co (2 at 2.14 and 2 at 2.16 Å)", "B2": "2 B at 1.80 Å (112° apart), 3 Co (1 at 2.11, 1 at 2.12 and 1 at 2.17 Å) and 4 Mn at 2.16 Å"}, "shortest_distances_of_other_pairs_Å": {"Co–Co": 2.92}, "lowest_mixture_of_other_formulas": [{"formula": "CoB", "space_group": "Pnma", "share_of_atoms": 0.5, "formation_energy_eV_per_atom": -0.287, "structure_is_from": "the Materials Project"}, {"formula": "MnB", "space_group": "Pnma", "share_of_atoms": 0.5, "formation_energy_eV_per_atom": -0.468, "structure_is_from": "the Materials Project"}], "energy_above_that_mixture_meV_per_atom": 63}, "measured": ["Measured on Co0.5Mn0.5B (alloy, Pnma): saturation moment per atom 0.4245 μB (VSM)."], "notes_on_the_results": {"notes": ["The formation energy is relative to antiferromagnetic δ-Mn (lower in r²SCAN than its usual form), ferromagnetic fcc Co (lower in r²SCAN than its usual form) and α-rhombohedral B.", "Another structure of this formula, one from OQMD in space group Pmn2_1, lies 20 meV per atom below the crystal. That structure has a formation energy of −0.335 eV per atom and 8.0 Å³ per atom, and is listed with 8 atoms in its primitive cell. On its own mesh of k-points, that structure's gap is zero in r²SCAN."]}, "run_times": {"relaxation_and_ground_state": ["r²SCAN single point, 18 runs: from 10 s (8 atoms, 630 k-points, light settings) to 2.7 min (32 atoms, 324 k-points, spin-polarised) on 4 vCPUs, summing to 12 min.", "r²SCAN single point, 12 runs (spin-polarised, light settings): from 11 s to 41 s (both of those: 8 atoms, 630 k-points) on 16 vCPUs (AMD EPYC), summing to 3.2 min.", "r²SCAN relaxation, 4 runs (spin-polarised): from 35 s (16 atoms, 300 k-points, 6 steps) to 7.7 min (32 atoms, 140 k-points, 7 steps) on 4 vCPUs (Intel Xeon), summing to 12 min.", "r²SCAN single point with band energies (8 atoms, 1,296 k-points, bands at 507 k-points, spin-polarised): 62 s on 4 vCPUs (Intel Xeon 6975P-C).", "Together these used 2.5 vCPU-hours."]}}